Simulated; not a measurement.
{"title": "GeH₄(g) + H* → GeH₃* + H₂(g), at a surface N adatom on H-covered InN(0001)-2×2 with N adatoms", "sort": "exchange with a surface group", "process": "epitaxy on InN from the vapour, or its doping, pretreatment or contamination", "equation": "GeH₄(g) + H* → GeH₃* + H₂(g)", "surface": "H-covered InN(0001)-2×2 with N adatoms: the face that ends in In, with one adatom over a hollow and one rest atom in each 2×2 unit. Each dangling bond bears H. The site is a surface N atom. In the equation, * marks a group on the surface.", "molecules": ["germane"], "series": [{"series": "exchange with a surface group, as the crystal changes (reaction: GeH₄(g) + H* → GeH₃* + H₂(g); face: (0001)-2×2 with N adatoms; cover of the other sites: H; at a surface N adatom)", "what_changes": "the crystal", "here": "InN"}, {"series": "exchange with a surface group, as the reaction changes (crystal: InN; face: (0001)-2×2 with N adatoms; cover of the other sites: H; at a surface N adatom)", "what_changes": "the reaction", "here": "GeH₄(g) + H* → GeH₃* + H₂(g)"}, {"series": "exchange with a surface group, as the face changes (reaction: GeH₄(g) + H* → GeH₃* + H₂(g); crystal: InN; cover of the other sites: H)", "what_changes": "the face", "here": "(0001)-2×2 with N adatoms, at a surface N adatom"}], "method": {"slab": "The slab has 8 atomic layers, and was built at the bulk's r²SCAN+rVV10 lattice constants. Its lowest two layers are held, as is the underside's ending of H on three dangling bonds in four and BF₃ on the fourth. The top's reconstruction and cover were chosen, and weren't tested against others. For this record DFT relaxed all but the 45 held atoms of the slab's 126 (In₄₈B₃N₅₁H₁₅F₉), in a periodic cell of 12.25 by 12.25 Å at 120° (1.30 nm²) that is 27.5 Å high.", "dft": "Plane-wave PAW DFT in our DFT code, with a cutoff of 570 eV (around which the plane waves fade out), a 2×2 mesh of k-points shifted from Γ by 0.5 and 0.5 of a step, Gaussian smearing of 0.02 eV and a dipole correction. Each gas is one molecule in a box, at the same cutoff. Structures were converged on r²SCAN+rVV10's own forces, to 0.03 eV/Å unless a doubt says otherwise, by our optimiser, in which a learned potential only chooses the next point. Each energy is then a single point with a search for lower electronic states, magnetic ones included. The values in HSE06-D3(BJ), rev-vdW-DF2 and RPBE are such single points on r²SCAN+rVV10's structures, and not those methods' own minima or saddles. RPBE has no dispersion term, so can put a state that dispersion binds, as it does a large adsorbed molecule, far too high.", "search": "Paths were searched with the potential PET-MAD (PET-MAD-S 1.6, learned from r²SCAN without spin), with D3(BJ) added. From 2 choices of reacting atoms it relaxed 101 poses with the bonds half made, tried to climb from 18 of them to saddles, and drove the bonds from 10 other starts, and found 4 paths, repeats included. The choices were of these sorts: the molecule's H atom bonds to the surface group's H atom, and the rest of the molecule stays on the surface; the molecule's Ge atom gives one of its own H atoms to the leaving group, and takes the surface's. 3 of the lowest paths were then tried in DFT. The record gives one that runs downhill from the gas if there is one, and otherwise the lowest, preferring those without side reactions. Each saddle has a negative curvature in DFT, and was followed down on both sides. A lower path, or another reaction altogether, may exist. Any barrier between the gas and the path's start wasn't searched for in DFT.", "zero_point_terms": "They are harmonic, from the vibrations of 10 atoms at and around the reacting bonds, with all the others held. Each is for r²SCAN+rVV10's own states, and needn't suit a method whose value is between others.", "warnings": "The optimiser's points go through the program's interface for dynamics, which can warn of a trajectory's energy whenever the search jumps to an unrelated structure. A real change of electronic state at a given structure shows against its single point, and is then listed as a doubt."}, "known_errors": ["This sort of step hasn't been checked against measurements. Where 17 of our saddles' energies from the gas were set against experiments, mostly for small molecules on silicon and metals, r²SCAN+rVV10 was off by 0.38 eV on average (70% of their mean size), and too low in 16. On the same structures the error was 0.30 eV (55%) in rev-vdW-DF2, 0.28 eV (51%) in RPBE.", "In 94 random steps of this kind, a second search with two to four times the tries found a path more than 0.1 eV lower, or one with no barrier, in 6, where barriers averaged 1.0 eV. Six slower ones hadn't ended, and neither search can find a mechanism that wasn't among its routes.", "On our structures, mostly of non-metals, VASP's single points repeated 133 of r²SCAN+rVV10's barriers to 0.008 eV on average (1% of their mean size), and 159 reaction energies to 0.012 eV (1%). A finer k-mesh moved such values by under 0.01 eV on average (under 1%), and by 0.17 eV at most.", "Energies are electronic ones, extrapolated to no smearing, with no zero-point, thermal or entropy terms and no spin–orbit coupling. They hold for this slab and coverage, and the slab's size wasn't varied for this case."], "reacting_bonds": {"site_and_mechanism": "the molecule's H atom bonds to the surface group's H atom, and the rest of the molecule stays on the surface", "bonds_to_form": ["H128–H125"], "bonds_to_break": ["Ge127–H128", "N119–H125"], "pairs_that_the_search_drew_together": ["Ge127–N119"]}, "outcome": "Two saddles were found on the path.", "values": [{"quantity": "barrier", "definition": "The energy of saddle 1 less that of the path's start. It's the path's largest rise from a minimum to a later saddle. In HSE06-D3(BJ), another of the path's saddles or minima gives a larger value, which is the one given.", "eV": {"r²SCAN+rVV10": 1.58, "HSE06-D3(BJ)": 1.59, "rev-vdW-DF2": 1.53, "RPBE": 1.47}, "agreement": "The slab's 3 methods with dispersion span 0.06 eV, or 4% of r²SCAN+rVV10's value.", "zero_point_term_to_add_eV": {"r²SCAN+rVV10": -0.02}}, {"quantity": "saddle's energy from the gas", "definition": "The energy of saddle 1 less that of the reactants apart. It's negative where the saddle lies below the gas's level.", "eV": {"r²SCAN+rVV10": 1.24, "HSE06-D3(BJ)": 1.11, "rev-vdW-DF2": 1.28, "RPBE": 1.68}, "agreement": "The slab's 3 methods with dispersion agree on the sign, and span 0.17 eV, or 14% of r²SCAN+rVV10's value. RPBE, without dispersion, has the same sign as r²SCAN+rVV10.", "zero_point_term_to_add_eV": {"r²SCAN+rVV10": 0.0}}, {"quantity": "reverse barrier", "definition": "The energy of saddle 1 less that of intermediate 1. It's the largest such rise on the way back from the path's end.", "eV": {"r²SCAN+rVV10": 2.24, "HSE06-D3(BJ)": 2.33, "rev-vdW-DF2": 2.11, "RPBE": 2.06}, "agreement": "The slab's 3 methods with dispersion span 0.22 eV, or 10% of r²SCAN+rVV10's value.", "zero_point_term_to_add_eV": {"r²SCAN+rVV10": -0.05}}, {"quantity": "largest rise", "definition": "Each method's own largest rise from one state to a later one, between the reactants and the products, among the states that it calculated. In r²SCAN+rVV10 it's from the path's start to saddle 1.", "eV": {"r²SCAN+rVV10": 1.58, "HSE06-D3(BJ)": 1.59, "rev-vdW-DF2": 1.53, "RPBE": 1.68}, "agreement": "The slab's 3 methods with dispersion span 0.06 eV, or 4% of r²SCAN+rVV10's value.", "zero_point_term_to_add_eV": {"r²SCAN+rVV10": -0.02}}, {"quantity": "adsorption energy", "definition": "The energy of the path's start less that of the reactants apart. It's negative where the gas binds, before it reacts. Only places near the reacting sites were searched.", "eV": {"r²SCAN+rVV10": -0.34, "HSE06-D3(BJ)": -0.43, "rev-vdW-DF2": -0.24, "RPBE": 0.21}, "agreement": "The slab's 3 methods with dispersion agree on the sign, and span 0.19 eV, or 56% of r²SCAN+rVV10's value. RPBE, without dispersion, has the opposite sign to r²SCAN+rVV10.", "zero_point_term_to_add_eV": {"r²SCAN+rVV10": 0.02}}, {"quantity": "reaction energy", "definition": "The energy of the products apart less that of the reactants apart. It's negative where the step releases energy. The surface after was relaxed from this path's end, and may not be in its lowest form.", "eV": {"r²SCAN+rVV10": 0.02, "HSE06-D3(BJ)": -0.04, "rev-vdW-DF2": 0.0, "RPBE": 0.26}, "agreement": "The slab's 3 methods with dispersion lie on both sides of zero, and span 0.06 eV.", "zero_point_term_to_add_eV": {"r²SCAN+rVV10": -0.17}}, {"quantity": "reaction energy before anything leaves", "definition": "The energy of the path's end less that of the reactants apart.", "eV": {"r²SCAN+rVV10": -0.07, "HSE06-D3(BJ)": -0.15, "rev-vdW-DF2": -0.06, "RPBE": 0.31}, "agreement": "The slab's 3 methods with dispersion agree on the sign, and span 0.09 eV. RPBE, without dispersion, has the opposite sign to r²SCAN+rVV10.", "zero_point_term_to_add_eV": {"r²SCAN+rVV10": -0.11}}, {"quantity": "desorption energy of what leaves", "definition": "The energy of the products apart less that of the path's end. It includes the surface's relaxation afterwards, and no barrier to it was searched for.", "eV": {"r²SCAN+rVV10": 0.09, "HSE06-D3(BJ)": 0.12, "rev-vdW-DF2": 0.07, "RPBE": -0.06}, "agreement": "The slab's 3 methods with dispersion agree on the sign, and span 0.05 eV. RPBE, without dispersion, has the opposite sign to r²SCAN+rVV10.", "zero_point_term_to_add_eV": {"r²SCAN+rVV10": -0.06}}], "rate_constants": {"about": "log₁₀ of rates in s⁻¹ over one saddle at one site, by harmonic transition-state theory. Each takes its method's energies, and r²SCAN+rVV10's quantum vibrations of the atoms that the zero-point terms cover, with those under 50 cm⁻¹ raised to that. The spread is that of the methods with dispersion. It isn't the whole error, since tunnelling, other paths, anharmonic motion and the other atoms' entropy are left out. None is given where a barrier is too low for the theory, or from a molecule that the method binds by under 3kT. They haven't been checked against measurements, and aren't rates of growth or etching.", "tables": [{"of": "From the gas over saddle 1. It's for a free site and an ideal gas at 1 Torr, and holds while adsorbed molecules mostly desorb again. None is given where they would mostly fill the site.", "rates": [{"celsius": 400, "log10_per_second": {"r²SCAN+rVV10": -6.8, "HSE06-D3(BJ)": -5.8, "rev-vdW-DF2": -7.1, "RPBE": -10.1}, "spread_in_decades": 1.3}, {"celsius": 550, "log10_per_second": {"r²SCAN+rVV10": -5.0, "HSE06-D3(BJ)": -4.2, "rev-vdW-DF2": -5.2, "RPBE": -7.7}, "spread_in_decades": 1.0}, {"celsius": 700, "log10_per_second": {"r²SCAN+rVV10": -3.7, "HSE06-D3(BJ)": -3.0, "rev-vdW-DF2": -3.9, "RPBE": -6.0}, "spread_in_decades": 0.9}]}, {"of": "From the path's start over saddle 1. The molecule can desorb instead, so this doesn't rank gases by how readily they react. In HSE06-D3(BJ) another saddle or minimum gives a larger rise, so there the step is probably slower.", "rates": [{"celsius": 400, "log10_per_second": {"r²SCAN+rVV10": -0.4, "HSE06-D3(BJ)": -0.1, "rev-vdW-DF2": 0.0, "RPBE": null}, "spread_in_decades": 0.4}, {"celsius": 550, "log10_per_second": {"r²SCAN+rVV10": 1.7, "HSE06-D3(BJ)": 1.9, "rev-vdW-DF2": 2.1, "RPBE": null}, "spread_in_decades": 0.4}, {"celsius": 700, "log10_per_second": {"r²SCAN+rVV10": 3.2, "HSE06-D3(BJ)": 3.3, "rev-vdW-DF2": null, "RPBE": null}}]}, {"of": "Backwards from intermediate 1 over saddle 1. The molecule can desorb instead, so this doesn't rank gases by how readily they react.", "rates": [{"celsius": 400, "log10_per_second": {"r²SCAN+rVV10": -3.7, "HSE06-D3(BJ)": -4.5, "rev-vdW-DF2": -2.7, "RPBE": -2.4}, "spread_in_decades": 1.8}, {"celsius": 550, "log10_per_second": {"r²SCAN+rVV10": -0.7, "HSE06-D3(BJ)": -1.3, "rev-vdW-DF2": 0.1, "RPBE": 0.4}, "spread_in_decades": 1.4}, {"celsius": 700, "log10_per_second": {"r²SCAN+rVV10": 1.4, "HSE06-D3(BJ)": 0.9, "rev-vdW-DF2": 2.1, "RPBE": 2.3}, "spread_in_decades": 1.2}]}]}, "states": {"about": "All of these are r²SCAN+rVV10's, unless a key names another method. An atom's number is its place in the cell, and a bonded neighbour is any atom within about 1.3 times the sum of the covalent radii, which at a saddle can be a mere contact. Energies count from the surface before the step, with any arriving gas far away. An imaginary wavenumber is from DFT's curvature along a direction that the optimiser's model gave, so its size is a lower limit. Stiff vibrations are the harmonic ones above 1300 cm⁻¹, of the atoms around the reacting bonds alone. A slab's gap and edges are those of the whole thin slab at its k-points, surface states and underside included, so they aren't the material's own. Those points omit Γ, so they can overstate even the slab's gap, and serve only to compare states. Where a molecule has no bound empty level, its LUMO is a state of its box. The dipole is the whole cell's, and is positive where its positive end is on top.", "in_order": [{"state": "the surface before the step", "is": "a minimum", "lengths_Å": {"N119–H125": 1.02}, "stiff_vibrations_per_cm": [3475], "bonded_neighbours_Å": {"N119": "H125 1.02, In10 2.25, In7 2.26, In6 2.26", "H125": "N119 1.02"}, "bader_charges_e": {"N119": -1.35, "H125": 0.35}, "gap_eV": {"r²SCAN+rVV10": 1.17, "HSE06-D3(BJ)": 1.77}, "band_edges_from_the_vacuum_eV": {"r²SCAN+rVV10": {"highest_filled": -5.23, "lowest_empty": -4.07}, "HSE06-D3(BJ)": {"highest_filled": -5.61, "lowest_empty": -3.84}}, "dipole_e_Å": 1.78}, {"state": "the arriving gas", "is": "a molecule of GeH₄", "lengths_Å": {"Ge127–H128": 1.52}, "stiff_vibrations_per_cm": [2165, 2175, 2175, 2176], "bonded_neighbours_Å": {"Ge127": "H128 1.52, H130 1.52, H131 1.52, H129 1.52", "H128": "Ge127 1.52"}, "bader_charges_e": {"Ge127": 1.32, "H128": -0.33}, "homo_lumo_gap_eV": {"r²SCAN+rVV10": 8.5, "HSE06-D3(BJ)": 8.66}}, {"state": "the path's start", "is": "a minimum", "energy_eV": -0.34, "lengths_Å": {"H128–H125": 3.75, "Ge127–H128": 1.53, "N119–H125": 1.02, "Ge127–N119": 4.52}, "stiff_vibrations_per_cm": [2124, 2132, 2137, 2165, 3473], "bonded_neighbours_Å": {"N119": "H125 1.02, In10 2.25, In6 2.26, In7 2.26", "H125": "N119 1.02", "Ge127": "H131 1.52, H130 1.53, H128 1.53, H129 1.53", "H128": "Ge127 1.53"}, "bader_charges_e": {"N119": -1.35, "H125": 0.35, "Ge127": 1.3, "H128": -0.33, "sum over the atoms from the gas": -0.02}, "gap_eV": {"r²SCAN+rVV10": 1.18, "HSE06-D3(BJ)": 1.78}, "dipole_e_Å": 1.88}, {"state": "saddle 1", "is": "a saddle", "energy_eV": 1.24, "lengths_Å": {"H128–H125": 1.78, "Ge127–H128": 1.71, "N119–H125": 1.01, "Ge127–N119": 2.32}, "angles_deg": {"Ge127–H128–H125": 82, "N119–H125–H128": 128}, "imaginary_wavenumber_per_cm": 190, "stiff_vibrations_per_cm": [1359, 1947, 2118, 2152, 3548], "bonded_neighbours_Å": {"N119": "H125 1.01, In10 2.24, In6 2.24, Ge127 2.32", "H125": "N119 1.01, In7 2.20", "Ge127": "H129 1.52, H131 1.52, H130 1.57, H128 1.71, N119 2.32", "H128": "Ge127 1.71, In7 2.07"}, "bader_charges_e": {"N119": -1.24, "H125": 0.25, "Ge127": 1.45, "H128": -0.42}, "gap_eV": {"r²SCAN+rVV10": 0.93, "HSE06-D3(BJ)": 1.49}, "dipole_e_Å": 1.47, "other_bonds_since_the_reactants": "In7–H125 and In7–H128 formed, and In7–N119 parted"}, {"state": "intermediate 1", "is": "a minimum", "energy_eV": -1.0, "lengths_Å": {"H128–H125": 1.97, "Ge127–H128": 4.1, "N119–H125": 1.02, "Ge127–N119": 1.87}, "stiff_vibrations_per_cm": [1666, 2124, 2128, 2143, 3361], "bonded_neighbours_Å": {"N119": "H125 1.02, Ge127 1.87, In10 2.31, In6 2.32", "H125": "N119 1.02", "Ge127": "H131 1.52, H129 1.53, H130 1.53, N119 1.87", "H128": "In7 1.76"}, "bader_charges_e": {"N119": -1.43, "H125": 0.37, "Ge127": 1.54, "H128": -0.4}, "gap_eV": {"r²SCAN+rVV10": 1.22, "HSE06-D3(BJ)": 1.83}, "dipole_e_Å": 1.67, "other_bonds_since_the_reactants": "In7–H128 formed, and In7–N119 parted"}, {"state": "saddle 2", "is": "a saddle", "energy_eV": 0.48, "lengths_Å": {"H128–H125": 0.81, "Ge127–H128": 3.46, "N119–H125": 1.85, "Ge127–N119": 1.84}, "angles_deg": {"Ge127–H128–H125": 28, "N119–H125–H128": 175}, "imaginary_wavenumber_per_cm": 402, "stiff_vibrations_per_cm": [2060, 2071, 2074, 3189], "bonded_neighbours_Å": {"N119": "Ge127 1.84, In10 2.19, In6 2.19", "H125": "H128 0.81", "Ge127": "H129 1.54, H131 1.54, H130 1.54, N119 1.84", "H128": "H125 0.81, In7 2.22"}, "bader_charges_e": {"N119": -1.5, "H125": 0.16, "Ge127": 1.55, "H128": -0.19}, "gap_eV": {"r²SCAN+rVV10": 0.93, "HSE06-D3(BJ)": 1.57}, "dipole_e_Å": 1.47, "other_bonds_since_the_reactants": "In7–H128 formed, and In7–N119 parted"}, {"state": "the path's end", "is": "a minimum", "energy_eV": -0.07, "lengths_Å": {"H128–H125": 0.75, "Ge127–H128": 3.7, "N119–H125": 3.73, "Ge127–N119": 1.85}, "stiff_vibrations_per_cm": [2088, 2093, 2094, 4353], "bonded_neighbours_Å": {"N119": "Ge127 1.85, In10 2.27, In6 2.27, In7 2.27", "H125": "H128 0.75", "Ge127": "H130 1.53, H129 1.53, H131 1.53, N119 1.85", "H128": "H125 0.75"}, "bader_charges_e": {"N119": -1.51, "H125": 0.01, "Ge127": 1.53, "H128": -0.03}, "gap_eV": {"r²SCAN+rVV10": 1.17, "HSE06-D3(BJ)": 1.78}, "dipole_e_Å": 1.62}, {"state": "the surface after the step", "is": "a minimum", "lengths_Å": {"Ge127–N119": 1.85}, "stiff_vibrations_per_cm": [2092, 2093, 2095], "bonded_neighbours_Å": {"N119": "Ge127 1.85, In10 2.27, In7 2.27, In6 2.27", "Ge127": "H130 1.53, H129 1.53, H131 1.53, N119 1.85"}, "bader_charges_e": {"N119": -1.5, "Ge127": 1.53}, "gap_eV": {"r²SCAN+rVV10": 1.17, "HSE06-D3(BJ)": 1.78}, "band_edges_from_the_vacuum_eV": {"r²SCAN+rVV10": {"highest_filled": -5.48, "lowest_empty": -4.32}, "HSE06-D3(BJ)": {"highest_filled": -5.87, "lowest_empty": -4.09}}, "dipole_e_Å": 1.6}, {"state": "the leaving gas", "is": "a molecule of H₂", "lengths_Å": {"H128–H125": 0.74}, "stiff_vibrations_per_cm": [4433], "bonded_neighbours_Å": {"H125": "H128 0.74", "H128": "H125 0.74"}, "bader_charges_e": {"H125": 0.0, "H128": 0.0}, "homo_lumo_gap_eV": {"r²SCAN+rVV10": 10.91, "HSE06-D3(BJ)": 11.49}}]}, "structures": {"about": "Positions in Å of the reacting groups and the atoms that hold them, with the vacuum along +z. The slab is periodic in its plane, so two bonded atoms may be printed a cell apart. The minima and saddles are r²SCAN+rVV10's.", "the path's start": "In6 4.00 3.68 17.30; In7 1.19 5.31 17.30; In10 4.00 6.94 17.30; N119 3.07 5.31 18.55; H125 3.06 5.31 19.57; Ge127 -1.06 5.32 20.41; H128 -0.43 4.02 19.92; H129 -0.24 6.50 19.89; H130 -2.48 5.42 19.88; H131 -1.07 5.34 21.93", "saddle 1": "In6 4.13 3.70 17.35; In7 0.94 5.31 17.14; In10 4.13 6.92 17.36; N119 3.66 5.31 18.83; H125 2.74 5.31 18.40; Ge127 2.14 5.29 20.60; H128 1.16 5.30 19.20; H129 2.77 6.60 21.04; H130 0.78 5.26 21.37; H131 2.80 3.98 21.01", "saddle 2": "In6 4.09 3.72 17.36; In7 1.03 5.31 17.10; In10 4.09 6.90 17.36; N119 3.57 5.31 18.78; H125 1.77 5.32 19.21; Ge127 4.21 5.31 20.51; H128 0.97 5.32 19.32; H129 5.09 6.54 20.80; H130 3.03 5.33 21.49; H131 5.05 4.06 20.81", "the path's end": "In6 4.01 3.69 17.28; In7 1.19 5.31 17.29; In10 4.00 6.93 17.29; N119 3.07 5.31 18.57; H125 -0.12 4.12 20.10; Ge127 3.09 5.30 20.42; H128 -0.54 4.73 19.96; H129 4.53 5.42 20.93; H130 2.26 6.47 20.97; H131 2.49 3.99 20.95"}, "run_times": ["relaxations with the learned potential PET-MAD and D3(BJ) (126 atoms): 28 s on 8 vCPUs (Intel Xeon).", "search for the step's paths with the learned potential PET-MAD and D3(BJ) (131 atoms): 2,799 s on 16 vCPUs (Intel Xeon).", "r²SCAN+rVV10 relaxation in our DFT code, with the learned potential PET-MAD choosing the steps, 5 runs (126 to 131 atoms): 117 to 295 s each on 16 vCPUs (AMD EPYC, Intel Xeon).", "r²SCAN+rVV10 single point in our DFT code, with a search for lower electronic states, 10 runs (126 to 131 atoms): 179 to 435 s each on 16 vCPUs (AMD EPYC, AMD EPYC 9755, Intel Xeon).", "r²SCAN+rVV10 relaxation of a molecule in our DFT code, with the learned potential PET-MAD choosing the steps, 2 runs (2 to 5 atoms): 16 to 29 s each on 8 vCPUs (AMD EPYC, Intel Xeon).", "r²SCAN+rVV10 single point of a molecule in our DFT code, with a search for lower electronic states, 2 runs (2 to 5 atoms): 18 to 28 s each on 8 vCPUs (AMD EPYC).", "r²SCAN+rVV10 search for saddles and their ends in our DFT code, with the learned potential PET-MAD choosing the steps (131 atoms): 9,080 s on 16 vCPUs (Intel Xeon).", "rev-vdW-DF2 single point of a molecule in our DFT code, with a search for lower electronic states, 2 runs (2 to 5 atoms): 16 to 17 s each on 8 vCPUs (AMD EPYC, Intel Xeon).", "RPBE single point of a molecule in our DFT code, with a search for lower electronic states, 2 runs (2 to 5 atoms): 8 to 10 s each on 8 vCPUs (AMD EPYC, Intel Xeon).", "HSE06-D3(BJ) single point of a molecule in our DFT code, with a search for lower electronic states, 2 runs (2 to 5 atoms): 11 to 20 s each on 8 vCPUs (AMD EPYC).", "rev-vdW-DF2 single point in our DFT code, with a search for lower electronic states (126 atoms): 987 s on 16 vCPUs (Intel Xeon).", "RPBE single point in our DFT code, with a search for lower electronic states (126 atoms): 313 s on 16 vCPUs (Intel Xeon).", "HSE06-D3(BJ) single point in our DFT code, with a search for lower electronic states (126 atoms): 1,441 s on 16 vCPUs (Intel Xeon).", "rev-vdW-DF2 single points on 6 structures in our DFT code, with a search for lower electronic states (131 atoms): 1,487 s on 16 vCPUs (AMD EPYC).", "RPBE single points on 6 structures in our DFT code, with a search for lower electronic states (131 atoms): 1,174 s on 16 vCPUs (AMD EPYC).", "HSE06-D3(BJ) single points on 6 structures in our DFT code, with a search for lower electronic states (131 atoms): 178 s on one H100.", "r²SCAN+rVV10 force constants by finite differences in our DFT code, 7 runs (126 to 131 atoms): 763 to 2,279 s each on 16 vCPUs (AMD EPYC, Intel Xeon).", "r²SCAN+rVV10 force constants by finite differences in our DFT code, 2 runs (2 to 5 atoms): 25 to 72 s each on 8 vCPUs (AMD EPYC)."]}